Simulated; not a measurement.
{"material": "rutile TiO₂ with 2 Ga for Ti and 1 O vacancy in 8 formula units, in the lowest arrangement found, as a (101) film clamped to the lattice of IrO₂", "wanted": "its permittivity, soft modes and gap, as a capacitor's dielectric", "series": ["rutile TiO₂ with 2 M for Ti and 1 O vacancy in 8 formula units, in the lowest arrangement found, as a (101) film clamped to the lattice of IrO₂: M changes", "rutile TiO₂ with 2 Ga for Ti and 1 O vacancy in 8 formula units, in the lowest arrangement found, as a (hkl) film clamped to the lattice of IrO₂: the film's plane changes", "rutile TiO₂ with 2 Ga for Ti and 1 O vacancy in 8 formula units, in the lowest arrangement found, as a (101) film clamped to the lattice of an electrode: the electrode changes"], "method": "Plane-wave PAW DFT in VASP 6.6.1 (a patched build, r10), at 0 K and without spin, in a neutral periodic cell, Ti₆Ga₂O₁₅. It has a cutoff of 600 eV, mostly the GW potentials, a correction for Pulay stress, and 16 k-points, moved a quarter of a step off Γ. The learned potential PET-MAD relaxed all 16 distinct arrangements of the added and missing atoms, and the film keeps the stress-free cell's. It then searched for distortions from 33 shaken starts, and PBEsol relaxed its lowest minimum. The arrangements had two searches, of which the second and longer favoured symmetric ones, and replaced the first only if PBEsol put it 3 meV per formula unit lower. As the cell repeats, its added Ga atoms form endless rows of sites under 4.7 Å apart. Each functional relaxed the atoms and the lattice itself, and went on downhill wherever a vibration at Γ was unstable, alone or with a strain, whose stiffness was taken from the learned potential. So only distortions with this cell's period were tried. The film is a bulk cell with no surfaces, which can stretch and shear out of its plane. Its strain is counted from the stress-free cell's lattice in the same functional, with the shear that its dopants' order gives it, and is positive in tension. The electrode gives only its lattice, which is relaxed in that functional without spin. The misfit is between the two crystals' lattices, each averaged to its ideal phase's symmetry. Force constants are by central differences: along all 66 directions in PBEsol, and along the soft and polar ones (11 in r²SCAN+rVV10 and 11 in the LDA) in the others, with PBEsol's between the rest. Optical permittivities and Born charges are by perturbation theory, which VASP doesn't have for meta-GGAs. So each permittivity that is labelled r²SCAN+rVV10 has that functional's structure and forces, but PBEsol's optical part and Born charges on that structure. For fields of 1 MV/cm, the atoms are relaxed at fixed strain under the field's forces on their zero-field Born charges, with the symmetry that the field leaves. Gaps are on a finer mesh through Γ. A hybrid's is for the r²SCAN+rVV10 structure, as PBEsol's gap there plus the hybrid's change from it on a coarse mesh. The dielectric-dependent hybrid is PBE0 with its share of exact exchange set to 1 over PBEsol's mean optical permittivity there. In r²SCAN+rVV10 the force on an atom of Ga has a numerical ripple as it crosses the real-space grid. That was measured by sliding the whole crystal rigidly, at one k-point, and taken off the force constants, though some of it remains in the structure and in the values in a field. ", "definitions": "Permittivities are relative and at fixed strain, for one domain with classical ions at 0 K, and have no part from moving walls, hopping defects or carriers. a, b and c are the conventional axes of the ideal rutile structure, as this cell deforms them. Where it shears them, values along a, b and c are along the three perpendicular directions that lie nearest to them. A mean is a third of the trace. A numerical range is for every force constant being 0.1 eV/Å² stiffer or softer, and a permittivity is given as over a value where a direction that carries a dipole is too flat to resolve. The permittivity between two fields is the change in electric displacement over the change in field, each applied to the relaxed cell. An axis's soft mode is the lowest transverse vibration that gives at least a tenth of the ions' permittivity along it, or else the one that gives most. Where several give about a tenth, a slight change in the forces can change which that is. Even with no strain, a film's plane can split equal vibrations, and so their share. A negative frequency is an imaginary one. A polar distortion is one that allows a polarisation which the ions on their ideal sites wouldn't, and may be only a dopant's off-centring. Shifts are from the nearest ideal sites, less the anions' mean shift. Their polarisation has no part from the electrons, and includes that of the atoms that move around a dopant or vacancy, which isn't ferroelectricity. Space groups hold within 0.012 Å, and coordinations are Hoppe's effective ones. A cell's framework is the bonds of the cations on Ti's sites, up to 1.3 times each one's mean length. The cell counts as its phase while it keeps most of the ideal framework's bonds, gains few others, and keeps roughly its shape, so it may be tilted, distorted, or rebuilt around a dopant.", "known_errors": ["Against measurements, where the first method is judged by marks that were set beforehand. In these checks alone, a cell with any polar distortion counts as having a 1/ε of 0, since none of the measured crystals is ferroelectric.", "1/ε of rutile, anatase, SnO₂ and GeO₂ at room temperature, in r²SCAN+rVV10, PBEsol and the LDA: 7 values are off by a mean 27%, 31% and 21%, or with signs −23%, −31% and −19% (mark 20%). That misses.", "1/ε of rutile, titanates and BaZrO₃ under 50 K, in r²SCAN+rVV10, PBEsol and the LDA: 6 values are off by a mean 32%, 49% and 31%, or with signs −27%, −49% and −2.7% (mark 20%). That misses.", "1/ε between undoped oxides or their axes, in r²SCAN+rVV10, PBEsol and the LDA: 20 changes are off by 23%, 24% and 26% of their mean size (mark 50%); the sign is right in 20, 20 and 20 of 20 (mark 80%). That passes. Scored again afterwards, with each polar cell's own permittivity: 20 changes are off by 24%, 26% and 26% of their mean size; the sign is right in 20, 19 and 20 of 20.", "1/ε with doping or alloying, in rutile, perovskites and MgO, where Al in rutile has only a sign, in r²SCAN+rVV10, PBEsol and the LDA: 7 changes are off by 132%, 122% and 136% of their mean size (mark 50%); the sign is right in 8, 5 and 7 of 10 (mark 80%). That misses. Scored again afterwards, with each polar cell's own permittivity: 7 changes are off by 62%, 72% and 63% of their mean size; the sign is right in 8, 6 and 7 of 10.", "Anatase's soft mode under strain, with no measurement on strained rutile, in r²SCAN+rVV10, PBEsol and the LDA: 3 changes are off by 113%, 121% and 62% of their mean size (mark 50%); the sign is right in 3, 3 and 3 of 3 (mark 100%). That misses.", "SrTiO₃'s permittivity between ±1 MV/cm at room temperature, from a fit that is probably extrapolated, and which of two directions in rutile a field lowers more, in r²SCAN+rVV10, PBEsol and the LDA: 1 value is off by 39%, 54% and 17%, or with signs 39%, 54% and 17% (mark 30%); the sign is right in 1, 1 and 1 of 1 (mark 100%). That misses.", "Undoped oxides' soft modes at room temperature, in r²SCAN+rVV10, PBEsol and the LDA: 11 values are off by a mean 17%, 27% and 15%, or with signs −14%, −27% and −9% (mark 15%). That misses.", "Lattice constants from rutile to RuO₂, IrO₂ and SnO₂, in r²SCAN+rVV10, PBEsol and the LDA: 6 changes are off by 10%, 17% and 16% of their mean size (mark 20%); the sign is right in 6, 6 and 6 of 6 (mark 100%). That passes.", "Undoped oxides' lattice constants at room temperature, in r²SCAN+rVV10, PBEsol and the LDA: 12 values are off by a mean 0.2%, 0.3% and 1.2%, or with signs −0.2%, −0.3% and −1.2% (mark 0.5%). That passes.", "Undoped oxides' optical permittivity, which for the first method is PBEsol's on its structure, in r²SCAN+rVV10, PBEsol and the LDA: 7 values are off by a mean 15%, 16% and 15%, or with signs 15%, 16% and 15% (mark 10%). That misses.", "Undoped oxides' gaps, mostly optical ones, in HSE06, the dielectric-dependent hybrid, r²SCAN+rVV10, PBEsol and the LDA: 18 values are off by a mean 8%, 6%, 29%, 42% and 40%, or with signs −2.6%, 3.0%, −29%, −42% and −40% (mark 10%); 11 changes are off by 38%, 20%, 38%, 48% and 43% of their mean size (mark 50%); the sign is right in 10, 11, 10, 9 and 10 of 11 (mark 80%). That passes.", "Undoped rutile TiO₂ is much too soft here. Its permittivity in r²SCAN+rVV10 is about 270 along a and 440 along c, against a measured 90 and 167 at room temperature, and 115 and 251 at 4 K (Samara and Peercy). So it probably turns polar too readily with strain or dopants. In PBEsol even the stress-free crystal distorts, by its vibration at (½, ½, ¼), which the real one doesn't.", "A ferroelectric cell's permittivity is that of one frozen domain. So a dopant or strain that makes it more polar can lower it here, and yet raise it at room temperature, by bringing the Curie point nearer. No such permittivity has a check against measurements.", "A finer k-mesh moved a soft mode's force constant by up to 0.1 eV/Å² in rutile, anatase and SrTiO₃, which is about 3% of a permittivity of 100, and 30% of one of 1,000. Equivalent axes can differ by as much. Four cases were repeated whole on finer meshes, which moved their gaps by under 1%.", "In the first 63 repeats in Quantum ESPRESSO, with other potentials, PBEsol's 1/ε differed by a median 3%. Soft crystals differed more: KTaO₃'s permittivity was about 330 here and 2,500 there, and BaO's 109 and 75.", "A doped cell is one arrangement, and not an average over them. So the arrangement, and the cell's shape, can decide the sign of a change, and of a trend with the share.", "The learned potential slightly favours polar forms. Of the first 135 cells that were searched again from another seed, two ended lower, by 1 and 4 meV per formula unit. "], "doubts": ["Some of these results are doubtful; see the notes after them."], "static_permittivity_normal_to_the_film": {"r²SCAN+rVV10": 74.8, "PBEsol": 84.7, "LDA": 76.0}, "static_permittivity_along_a_b_c": {"r²SCAN+rVV10": [101, 76.9, 52.7], "PBEsol": [114, 78.5, 57.5], "LDA": [107, 83.2, 51.8]}, "mean_static_permittivity": {"r²SCAN+rVV10": 77.0, "PBEsol": 83.2, "LDA": 80.8}, "principal_static_permittivities": {"r²SCAN+rVV10": [50.2, 73.8, 107], "PBEsol": [53.6, 77.8, 118], "LDA": [49.3, 72.7, 120]}, "optical_permittivity_along_a_b_c": {"PBEsol on the r²SCAN+rVV10 structure": [6.27, 6.03, 7.01], "PBEsol": [6.22, 5.95, 6.97], "LDA": [6.29, 6.07, 7.04]}, "normal to the film": {"static_permittivity's_numerical_range": {"r²SCAN+rVV10": [71.8, 78.4], "PBEsol": [80.6, 89.8], "LDA": [72.5, 80.4]}, "permittivity_between_fields_of_±1_MV_per_cm": {"r²SCAN+rVV10": 75.5, "PBEsol": 87.5, "LDA": 75.1}, "polarisation_gained_in_each_field_uC_per_cm2": {"r²SCAN+rVV10": [7.04, 6.15], "PBEsol": [8.46, 6.85], "LDA": [6.92, 6.2]}, "energy_stored_in_each_field_J_per_cm3": {"r²SCAN+rVV10": [3.59, 3.01], "PBEsol": [4.4, 3.33], "LDA": [3.47, 3.03]}}, "soft_mode_along_a_b_c_per_cm": {"r²SCAN+rVV10": [68, 68, 141], "PBEsol": [65, 65, 134], "LDA": [61, 61, 141]}, "its_share_of_the_ions'_permittivity": {"r²SCAN+rVV10": [0.16, 0.13, 0.2], "PBEsol": [0.28, 0.19, 0.22], "LDA": [0.2, 0.17, 0.12]}, "the_cell's_lowest_and_highest_optical_vibration_per_cm": {"PBEsol": [65, 838]}, "gap_eV": {"r²SCAN+rVV10": 2.47, "PBEsol": 2.08, "LDA": 2.05, "HSE06": 3.72, "dielectric-dependent hybrid": 3.55}, "dielectric-dependent_hybrid's_share_of_exact_exchange": 0.155, "space_group": {"r²SCAN+rVV10": "P1, whose arrangement is itself polar", "PBEsol": "P1, whose arrangement is itself polar", "LDA": "P1, whose arrangement is itself polar"}, "a_b_c_A": {"r²SCAN+rVV10": [4.62, 4.475, 2.985], "PBEsol": [4.629, 4.475, 2.982], "LDA": [4.592, 4.44, 2.957]}, "angles_deg": {"r²SCAN+rVV10": [89.9, 89.3, 88.3], "PBEsol": [89.9, 89.1, 88.2], "LDA": [89.9, 89.3, 88.3]}, "volume_per_formula_unit_A3": {"r²SCAN+rVV10": 30.84, "PBEsol": 30.86, "LDA": 30.13}, "mean_polar_shift_of_Ti_along_a_b_c_A": {"r²SCAN+rVV10": [0.05, 0.06, -0.066], "PBEsol": [0.046, 0.066, -0.071], "LDA": [0.053, 0.057, -0.068]}, "polarisation_of_the_ions'_shifts_by_formal_charges_uC_per_cm2": {"r²SCAN+rVV10": 11.1, "PBEsol": 11.9, "LDA": 11.4}, "as_a_film": {"normal_along_a_b_c": [0.54, -0.01, 0.84], "electrode's_a_c_A": {"r²SCAN+rVV10": [4.474, 3.161], "PBEsol": [4.472, 3.154], "LDA": [4.44, 3.14]}, "strain_of_a_c_that_sets_the_plane_percent": {"r²SCAN+rVV10": [-2.33, 6.29], "PBEsol": [-2.65, 6.28], "LDA": [-2.42, 6.58]}, "mean_stress_in_the_plane_GPa": {"r²SCAN+rVV10": -2.8, "PBEsol": -3.4, "LDA": -2.9}, "energy_over_the_stress-free_cell_meV_per_formula_unit": {"r²SCAN+rVV10": 7.5, "PBEsol": 10.2, "LDA": 7.7}}, "what_explains_them_in_r²SCAN+rVV10": {"by_element": {"Ga": {"mean_bond_A": 1.917, "shortest_bond_A": 1.87, "coordination": 5.0, "largest_shift_A": 0.36, "mean_PBEsol_born_charge_along_a_b_c_e": [3.28, 3.17, 3.99]}, "Ti": {"mean_bond_A": 1.936, "shortest_bond_A": 1.747, "coordination": 5.7, "largest_shift_A": 0.3, "mean_PBEsol_born_charge_along_a_b_c_e": [6.0, 5.69, 6.64]}, "O": {"largest_shift_A": 0.25, "mean_PBEsol_born_charge_along_a_b_c_e": [-2.84, -2.7, -3.19]}}, "framework's_bonds": {"ideal": 45, "lost": 0, "new": 0}, "cations_on_the_sites_beside_each_anion_vacancy": ["Ga Ga Ti"], "valence_edge": {"over_the_mean_potential_at_the_oxygen_cores_eV": 122.68, "elements'_shares": {"O": 0.99}}, "conduction_edge": {"over_the_mean_potential_at_the_oxygen_cores_eV": 125.15}}, "changes": {"from": "rutile TiO₂ with 2 Ga for Ti and 1 O vacancy in 8 formula units, in the lowest arrangement found, stress-free", "1000 over the mean static permittivity": {"r²SCAN+rVV10": 7.3, "PBEsol": 1.4, "LDA": 2.6, "methods_agree_on_the_sign": "yes"}, "the gap, in eV": {"r²SCAN+rVV10": 0.02, "PBEsol": 0.01, "LDA": 0.02, "HSE06": 0.03, "dielectric-dependent hybrid": 0.01, "methods_agree_on_the_sign": "too close to tell"}}, "r²SCAN+rVV10_structure": {"cell_A": [[4.688, 4.537, -0.163], [4.545, -4.411, -0.18], [-4.913, -0.058, -5.791]], "fractional_positions": {"Ga": "0.3846 0.8592 0.7219; 0.9420 0.9995 0.9971", "Ti": "0.1369 0.6215 0.2546; 0.8781 0.3868 0.7726; 0.2679 0.2395 0.4964; 0.6714 0.1452 0.2860; 0.7679 0.7501 0.5023; 0.4921 0.5052 0.9946", "O": "0.3772 0.1768 0.7470; 0.3623 0.5728 0.7486; 0.0531 0.7532 0.4940; 0.4500 0.7362 0.4835; 0.1179 0.3136 0.2414; 0.1256 0.9285 0.2435; 0.1962 0.4941 0.0004; 0.8737 0.0729 0.7550; 0.8837 0.6841 0.7545; 0.5602 0.2584 0.5018; 0.9582 0.2496 0.5094; 0.6256 0.4259 0.2466; 0.6567 0.9940 0.0011; 0.6117 0.8249 0.2471; 0.8022 0.5081 0.0004"}}, "notes_on_the_results": {"doubts": ["The dopants have one of several orientations to the film, the same at every strain. In the stress-free cell, PBEsol's permittivity is 77.1 normal to this plane, and 63.0 to 86.5 over the planes that are equivalent without dopants or distortions.", "Since the film keeps the shear of its dopants' order, lengths in its plane differ by up to 1.3% in r²SCAN+rVV10 from those of an unsheared film on that electrode, whose permittivity could differ by tens of percent."]}, "run_times": ["a search with the learned potential PET-MAD, 3 runs (12 to 23 atoms): 35 to 77 s each on 16 vCPUs (AMD EPYC, Intel Xeon).", "a search with the learned potential PET-MAD (23 atoms): 175 s on 32 vCPUs (AMD EPYC).", "PBEsol relaxation in VASP, 11 runs (12 to 23 atoms): 170 to 576 s each on 16 vCPUs (AMD EPYC, Intel Xeon).", "PBEsol forces on displaced atoms in VASP, 20 runs (23 atoms): 584 to 1,395 s each on 16 vCPUs (AMD EPYC, Intel Xeon).", "r²SCAN+rVV10 relaxation in VASP, 4 runs (12 to 23 atoms): 990 to 1,728 s each on 16 vCPUs (AMD EPYC).", "PBEsol permittivity and Born charges by perturbation theory in VASP, 4 runs (23 atoms): 641 to 1,262 s each on 16 vCPUs (AMD EPYC, Intel Xeon).", "r²SCAN+rVV10 forces on displaced atoms in VASP, 14 runs (23 atoms): 464 to 1,216 s each on 16 vCPUs (AMD EPYC, Intel Xeon).", "r²SCAN+rVV10 forces on a crystal that slides across the grid in VASP, 4 runs (23 atoms): 690 to 1,102 s each on 16 vCPUs (AMD EPYC).", "r²SCAN+rVV10 relaxation under constant forces in VASP, 7 runs (23 atoms): 1,130 to 1,946 s each on 16 vCPUs (AMD EPYC).", "PBEsol relaxation under constant forces in VASP, 4 runs (23 atoms): 332 to 706 s each on 16 vCPUs (AMD EPYC, Intel Xeon).", "LDA relaxation in VASP, 3 runs (12 to 23 atoms): 248 to 571 s each on 16 vCPUs (AMD EPYC, Intel Xeon).", "LDA forces on displaced atoms in VASP, 3 runs (23 atoms): 563 to 1,053 s each on 16 vCPUs (AMD EPYC).", "LDA permittivity and Born charges by perturbation theory in VASP, 2 runs (23 atoms): 715 to 772 s each on 16 vCPUs (AMD EPYC).", "LDA relaxation under constant forces in VASP, 4 runs (23 atoms): 236 to 398 s each on 16 vCPUs (AMD EPYC, Intel Xeon).", "r²SCAN+rVV10 levels on a fine mesh in VASP (23 atoms): 984 s on 16 vCPUs (AMD EPYC).", "PBEsol levels on a fine mesh in VASP, 3 runs (23 atoms): 160 to 251 s each on 16 vCPUs (AMD EPYC, Intel Xeon).", "LDA levels on a fine mesh in VASP (23 atoms): 196 s on 16 vCPUs (AMD EPYC).", "HSE06 single point in VASP, 2 runs (23 atoms): 617 to 628 s each on 32 vCPUs (AMD EPYC).", "dielectric-dependent hybrid single point in VASP (23 atoms): 363 s on 32 vCPUs (Intel Xeon)."]}